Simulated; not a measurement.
{"formula": "MnFeSe4", "space_group": "P2/m", "property": "orbital make-up of the electronic states", "method": {"name": "r²SCAN+rVV10, with Löwdin's projections of the states", "program": "our DFT code", "known_error": "In our tests on 61 crystals, our DFT code and VASP agreed within 0.05 eV on a centre and 1 point on a share nine times in ten, but another choice of orbitals often changes a share by 10 to 60% of itself, and typically moves a centre by 0.1 eV, or by 0.3 for an early metal's d and 0.7 for a metal's p."}, "notes": ["Our DFT code projects the states on free atoms' orbitals, made orthogonal by Löwdin's method, and our own script averages over energy, so counts and shares are approximate.", "A shell's centre is the mean energy of the middle 80% of its filled states, over all its element's atoms, and its marks are the means around their 10% and 90% points. Its count includes its share of the bonds, so a formally empty shell has one too.", "Energies are from the Fermi level, and states are counted down to −12 eV, or −17 for Se 4p. A shell may have gaps between its marks, so its centre is a mean and needn't be a level. Weight in a distant band can pull a mark far out, and the centre too.", "Densities of states are of both spins, and are converged to about 5%, except beside narrow peaks and in dips. Those at the Fermi level are averaged over about 0.1 eV, so beside a steep edge they take in its tail.", "The rest of the states lies in shells that aren't named, such as most elements' outer s, or in no orbital, as between the atoms. Most metals' empty p shells aren't projected on, so their neighbours' counts and shares take in part of that weight.", "These states are calculated without spin–orbit coupling, which would split Se 4p.", "The remaining notes are on the crystal's structure and ground state.", "Without a U, r²SCAN+rVV10 can turn an insulating sulfide or selenide with moments into a metal, as r²SCAN did GaV₄S₈ in our tests, though most such metals had no gap in HSE06 either.", "r²SCAN+rVV10 can give a metal moments that are too large, or that the real one lacks, and can choose the wrong order."], "caution": "The crystal's structure or ground state is in some doubt; see the notes after the results.", "structure": {"cell": {"a": 6.082, "b": 3.557, "c": 5.583, "beta": 89.77}, "sites": [["Mn", "1a", 0, 0, 0], ["Fe", "1e", 0.5, 0.5, 0], ["Se", "2m", 0.3407, 0, 0.241], ["Se", "2n", 0.1724, 0.5, 0.7519]], "relaxed_in": "r²SCAN+rVV10", "starting_structure": "a calculated one from the Alexandria database"}, "values": {"filled_shells": {"Mn 3d": {"electrons_per_atom": 5.3, "centre_eV": -3.57, "lower_mark_eV": -5.0, "upper_mark_eV": -1.9}, "Fe 3d": {"electrons_per_atom": 6.5, "centre_eV": -3.13, "lower_mark_eV": -4.9, "upper_mark_eV": -0.8}, "Se 4p": {"electrons_per_atom": 4.5, "centre_eV": -3.39, "lower_mark_eV": -5.6, "upper_mark_eV": -1.1}}, "states_at_the_fermi_level_per_eV_per_atom": 0.31, "mean_states_per_eV_per_atom_in_ranges_from_the_fermi_level": {"−1.5 to 0 eV": 0.45, "−0.3 to 0 eV": 0.37, "0 to 0.3 eV": 0.5, "0 to 1.5 eV": 0.77}, "shares_at_the_fermi_level_percent": {"Se 4p": 53, "Fe 3d": 31, "Mn 3d": 11, "the rest": 4}, "states_at_the_fermi_level_per_eV_per_atom_of_its_element": {"Mn 3d": 0.21, "Fe 3d": 0.58, "Se 4p": 0.25}}, "ground_state": {"method": "r²SCAN+rVV10", "program": "our DFT code", "energy_above_hull_meV_per_atom": 58, "magnetic_order": "ferrimagnetic", "kind_of_order_is_decided_in_this_method": false}, "notes_on_the_results": {"notes": ["Within 1.5 eV of the Fermi level the density of states, per eV and atom and averaged over about 0.1 eV, is highest (1.00) at +1.25 eV. Within 1.5 eV of the Fermi level it is lowest (0.28) at −0.05 eV.", "The remaining notes are on the crystal's structure and ground state.", "The crystal's relaxation moved far from the starting structure.", "The magnetic order is undecided, since the lowest states are too close to rank with confidence.", "In its magnetic order, a distortion shifts atoms by up to 0.02 Å, which is averaged out in the structure that is given."]}, "run_times": {"this_property": ["Our DFT code, r²SCAN+rVV10 single point with density of states (24 atoms, 5×5×5 k-mesh, 576-point k-mesh for the density of states, spin-polarised): 16 min on 16 vCPUs (AMD EPYC)."]}}